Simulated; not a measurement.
{"formula": "La12Co6Ga", "space_group": "Im-3", "property": "magnetocrystalline anisotropy and orbital moments", "method": {"name": "r²SCAN with spin–orbit coupling, in the projected form, by second variation, summed by tetrahedra", "program": "dft", "known_error": "On 20 ferromagnetic metals in our tests, given their measured structures and orders, it had the measured easy direction for 16 and the anisotropy constant within a factor of two for 10, but another order can reverse its sign. r²SCAN has no unique form for spins that can tilt. On 60 random magnets with small cells, in the DFT code but with smearing, older PAW data and coarser k-meshes, the spin–orbit part in its multicollinear form, which we trust less, differed from the projected form's by a median of 21%, and had the other sign for 6. In the projected form, second variation came within 10% of self-consistent runs for 56 of the 58 of those that had both."}, "notes": ["In the calculated order, spins are parallel out to 2.27 Å, and opposed in 2/3 of the Co–Co pairs at 4.09 Å. The real crystal's pattern can be another.", "The anisotropy is for 0 K, and includes the dipolar energy. We haven't tested the orbital moments against measurements.", "The remaining notes are on the crystal's structure and ground state.", "r²SCAN puts the magnetic metals Cr, Fe and Co too low in energy beside many of their compounds, so one that has been made can seem unstable, most of all where that element is among its competing phases.", "r²SCAN can give a metal moments that are too large, or that the real one lacks, and can choose the wrong order."], "caution": "The crystal's structure or ground state is in some doubt; see the notes after the results.", "structure": {"cell": {"a": 10.136}, "sites": [["La", "24g", 0, 0.19, 0.3077], ["Co", "12e", 0.1118, 0, 0.5], ["Ga", "2a", 0, 0, 0]], "relaxed_in": "r²SCAN", "starting_structure": "a calculated one from the Alexandria database"}, "values": {"anisotropy_constant_MJ_per_m3": 0.049, "anisotropy_energy_meV_per_magnetic_atom": 0.027, "easy_axis": "c", "hard_axis": "b", "direction_is_clear_of_the_k_point_error": true, "orbital_moments_μB": {"spins along c": {"La": -0.005, "Co": 0.045}, "spins along a": {"La": -0.003, "Co": 0.045}}}, "ground_state": {"method": "r²SCAN", "program": "dft", "energy_above_hull_meV_per_atom": 75, "magnetic_order": "ferrimagnetic", "kind_of_order_is_decided_in_this_method": false}, "notes_on_the_results": {"notes": ["Spin–orbit coupling is added to the collinear state by second variation. In r²SCAN the spin moments within atomic spheres are La 0.00 and −0.08; Co 0.97, 0.91 and −0.99 μB.", "The easiest direction is c. Spins along a cost 0.0265 meV per magnetic atom more, and along b, the hardest, 0.0511. The barrier between the first two is K = 0.049 MJ/m³, to within about 0.024 from the k-points and how they are summed. The order has less symmetry than the crystal, and these directions are for one of its domains.", "In meV per magnetic atom, the energy along a less that along c is made of +0.053 from spin–orbit coupling in second variation with smearing, −0.026 from removing the smearing and +0.000 from the dipolar fields between the atoms (without a sample's shape). Half the change in each element's spin–orbit energy is La +0.024, Co +0.030, Ga −0.002. That splits what two elements cause together equally between them, and would add up to the first part if second order were exact.", "Orbital moments are means over a site's atoms, projected on orthogonalised (Löwdin) atomic orbitals, in second variation, and positive where parallel to the atom's spin.", "The dipolar part is summed over the spin density of the run without spin–orbit coupling. It leaves out each atom's field on itself, taking an atom to be all the points that lie nearest to it. With touching spheres as the atoms, it would be +0.0005 meV per magnetic atom, in place of +0.0000.", "In its projected form, r²SCAN sees the spin density only along the direction that is being tested, so a tilt of the spins away from that direction has no exchange field.", "The finest k-mesh has 1,000 points. The directions' energies are summed on it by tetrahedra, which have no smearing but converge more slowly with the k-mesh. The density, the spin and orbital moments and the elements' shares have a Gaussian smearing of 0.1 eV. The PAW data and the cutoff, of 561 eV, are the defaults of the DFT code.", "The remaining notes are on the crystal's structure and ground state.", "The magnetic order is undecided, since the lowest states are too close to rank with confidence.", "A non-collinear magnetic order, of which none was calculated, is likely to be lower."]}, "run_times": {"this_property": ["r²SCAN single point (19 atoms, 5×5×5 k-mesh, spin-polarised): 60 s on 8 vCPUs (Intel Xeon).", "NumPy and SciPy, dipolar sum over the spin density: 15 s on 8 vCPUs (Intel Xeon).", "r²SCAN single point with force-theorem magnetic anisotropy, continued from the converged state (19 atoms, 5×5×5 k-mesh, 10×10×10 k-mesh for the non-self-consistent bands, spin-polarised): 20 min on 8 vCPUs (Intel Xeon).", "Together these used 2.8 vCPU-hours."]}}